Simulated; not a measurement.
{"formula": "Ca2Co(BO3)2", "space_group": "C2/m", "property": "orbital make-up of the electronic states", "method": {"name": "r²SCAN+U (U = 2.3 eV on Co), with Löwdin's projections of the states", "program": "our DFT code", "known_error": "In our tests on eleven compounds of Cr to Ni, VASP's U, which acts on other orbitals than our DFT code's, gave the d states 1 to 9 points more of the valence edge, in one made the lowest empty state another band's, and moved the d states' centre up by up to 0.4 eV and the anion's p down by up to 0.6 in the five where those were compared, while another choice of orbitals often changes a share by 10 to 60% of itself."}, "notes": ["Our DFT code projects the states on free atoms' orbitals, made orthogonal by Löwdin's method, and our own script averages over energy, so counts and shares are approximate.", "A shell's centre is the mean energy of the middle 80% of its filled states, over all its element's atoms, and its marks are the means around their 10% and 90% points. Its count includes its share of the bonds, so a formally empty shell has one too.", "What a shell has below the lowest energy that is counted, as in the 2s bands of N, O and F, is left out, so its count can be short.", "Energies are from the valence-band top, and states are counted down to −12 eV. A shell may have gaps between its marks, so its centre is a mean and needn't be a level. Weight in a distant band can pull a mark far out, and the centre too.", "The U lowers the filled states of the shell that it acts on and raises the empty ones, so these figures depend on its size.", "The shares of the highest filled and the lowest empty state are means over any states that are degenerate with them. Those within 0.3 eV can differ, since a flatter band nearby can outweigh that state.", "The rest of the states lies in shells that aren't named, such as most elements' outer s, or in no orbital, as between the atoms. Most metals' empty p shells aren't projected on, so their neighbours' counts and shares take in part of that weight.", "The empty d shell of Ca is projected on for the shares, and not for the counts.", "The d shell of Ca is wide enough to take in part of the neighbours' states, so its weight in the filled states can be too high.", "The remaining notes are on the crystal's structure and ground state.", "In our tests on oxides, the gap in r²SCAN with a U missed measured ones by 0.5 eV on average, and was about as often too wide as too narrow.", "r²SCAN+U can choose the wrong magnetic order, or give one to a crystal that really has none."], "caution": "The crystal's structure or ground state is in some doubt; see the notes after the results.", "values": {"filled_shells": {"Co 3d": {"electrons_per_atom": 7.2, "centre_eV": -2.28, "lower_mark_eV": -5.3, "upper_mark_eV": -0.2}, "B 2p": {"electrons_per_atom": 1.1, "centre_eV": -4.97, "lower_mark_eV": -6.1, "upper_mark_eV": -2.9}, "O 2p": {"electrons_per_atom": 5.1, "centre_eV": -3.21, "lower_mark_eV": -6.2, "upper_mark_eV": -0.9}}, "shares_within_0.3_eV_of_the_valence_band_top_percent": {"Co 3d": 66, "O 2p": 31, "Ca 3d": 1, "B 2p": 1, "the rest": 1}, "shares_within_0.3_eV_of_the_conduction_band_bottom_percent": {"Co 3d": 92, "O 2p": 5, "Ca 3d": 2, "B 2p": 1, "the rest": 1}, "shares_of_the_highest_filled_state_percent": {"Co 3d": 64, "O 2p": 33, "Ca 3d": 1, "the rest": 1}, "shares_of_the_lowest_empty_state_percent": {"Co 3d": 92, "O 2p": 4, "Ca 3d": 2, "B 2p": 1, "the rest": 1}}, "structure": {"cell": {"a": 8.651, "b": 5.053, "c": 5.929, "beta": 117.69}, "sites": [["Ca", "4i", 0.2029, 0, 0.6832], ["Co", "2a", 0, 0, 0], ["B", "4i", 0.4497, 0, 0.2422], ["O", "4i", 0.2727, 0, 0.1349], ["O", "8j", 0.0439, 0.2663, 0.2944]], "relaxed_in": "r²SCAN+U (U = 2.3 eV on Co)", "starting_structure": "a calculated one from the Alexandria database"}, "ground_state": {"method": "r²SCAN+U", "program": "our DFT code", "energy_above_hull_meV_per_atom": 20, "magnetic_order": "antiferromagnetic"}, "notes_on_the_results": {"notes": ["The remaining notes are on the crystal's structure and ground state.", "The electrons with a U may settle in several states, and this is the lowest that a search found in this cell."]}, "run_times": {"this_property": ["Our DFT code, r²SCAN+U single point with density of states, 2 runs (22 atoms, 100 k-points, 880-point k-mesh for the density of states, spin-polarised): 2.3 to 2.6 min each on 16 vCPUs (AMD EPYC).", "Of these, the runs added for the analysis of the shells (methods run: r²SCAN+U) used 42 vCPU-minutes.", "Of these, the runs added for the analysis of the band edges (methods run: r²SCAN+U) used 37 vCPU-minutes.", "A calculation may also rest on runs that weren't added for it."]}}